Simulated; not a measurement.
{"formula": "RbTlI2", "space_group": "P4/mmm", "property": "band gap", "method": {"name": "HSE06, without phonons or spin–orbit coupling, but for the values that name the coupling", "program": "dft", "known_error": "In our tests on ten halides of Tl or Pb, HSE06 without spin–orbit coupling missed the measured gap by 0.3 eV on average, either way."}, "notes": ["The change that spin–orbit coupling makes to the gap is from HSE06 made self-consistent with it.", "In our tests on five halides of Tl or Pb, HSE06's gap with the coupling was 0.4 to 1.0 eV narrower than the measured one."], "values": {"band_gap_eV": 2.61, "gap_type": "indirect", "valence_top_at": "M", "conduction_bottom_at": "Z", "least_direct_gap_eV": 3.03, "least_direct_gap_at": "Z", "band_gap_with_spin_orbit_eV": 2.06, "least_direct_gap_with_spin_orbit_eV": 2.33}, "structure": {"cell": {"a": 6.024, "c": 4.278}, "sites": [["Rb", "1a", 0, 0, 0], ["Tl", "1c", 0.5, 0.5, 0], ["I", "2e", 0, 0.5, 0.5]], "relaxed_in": "r²SCAN+rVV10", "starting_structure": "a calculated one from the Alexandria database"}, "ground_state": {"method": "r²SCAN+rVV10", "program": "dft", "energy_above_hull_meV_per_atom": 9, "band_gap_eV": 2.33, "band_gap_with_spin_orbit_eV": 1.76, "magnetic_order": "none"}, "run_times": {"this_property": ["HSE06 single point with band energies, 2 runs (4 atoms): 5 s (36 k-points, bands at 1 k-point) and 6 s (54 k-points, bands at 5 k-points) on 16 vCPUs (Intel Xeon).", "HSE06+SOC single point with band energies (4 atoms, 36 k-points, bands at 1 k-point): 61 s on 16 vCPUs (Intel Xeon).", "Together these used 19 vCPU-minutes."]}}